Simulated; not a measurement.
{"formula": "InAlCrF6", "space_group": "C2", "property": "surface energy and band edges", "of": {"face": "(0 2 1)", "terminations": ["2 F, with Al at 0.49 Å beneath it as cut", "F, with F at 0.17 Å and Cr at 0.66 Å beneath it as cut"]}, "method": {"name": "r²SCAN+U (U = 1 eV on Cr) on a slab", "program": "dft"}, "notes": ["The cut breaks 4.9 In–F (2.58 to 2.89 Å), 2.5 Al–F (1.84 Å) and 2.5 Cr–F (2.00 Å) bonds per nm², for the two new faces together.", "The slab's two sides differ, so its energy and stress are their means, and any pair of numbers is in the order of the terminations.", "With a U, the d or f electrons at a face may have several states, and no other was sought.", "The slab is bare and stoichiometric. A learned potential (PET-OMat) chose its cut.", "The remaining notes are on the crystal's structure and ground state.", "In our tests on five chlorides and bromides, the gap in r²SCAN with a U was up to 1.5 eV too narrow. We have tested no fluoride, whose gap may be several eV too narrow.", "r²SCAN+U can choose the wrong magnetic order, or give one to a crystal that really has none."], "caution": "Some of these results are doubtful; see the notes after them.", "structure": {"cell": {"a": 5.537, "b": 8.86, "c": 5.88, "beta": 91.19}, "sites": [["In", "2a", 0, 0, 0], ["Al", "2b", 0, 0.3226, 0.5], ["Cr", "2b", 0, 0.6607, 0.5], ["F", "4c", 0.1165, 0.4801, 0.6758], ["F", "4c", 0.1304, 0.189, 0.6928], ["F", "4c", 0.2144, 0.816, 0.6516]], "relaxed_in": "r²SCAN+U (U = 1 eV on Cr)", "starting_structure": "a calculated one from the Alexandria database", "slab": {"atoms": 45, "thickness_A": 17.7, "surface_cell": {"a": 5.54, "b": 7.82, "gamma": 70.2}}}, "values": {"mean_surface_energy_J_per_m2": null, "ionisation_energy_eV": null, "electron_affinity_eV": null}, "ground_state": {"method": "r²SCAN+U", "program": "dft", "energy_above_hull_meV_per_atom": 105, "magnetic_order": "ferromagnetic", "kind_of_order_is_decided_in_this_method": false}, "notes_on_the_results": {"notes": ["As cut, the slab has an electric field inside, from a polar cut or from charge that passes between its sides, and it wasn't relaxed. Another termination of this face needn't have one. Such a field tilts a slab's levels, and makes its energy depend on its thickness. So its figures are unreliable, and none is given as a value.", "The remaining notes are on the crystal's structure and ground state.", "The magnetic order is undecided, since the lowest states are too close to rank with confidence.", "The gap depends on the order: in r²SCAN+U and on the same k-points, another state, with opposed spins and no net moment, has a gap that is 0.07 eV wider."], "on_the_method": {"known_error": "None applies, since it gives no value."}}, "run_times": {"this_property": ["The learned potential PET-OMat, first guess at the structure, which DFT may not use (9 atoms): 8 s on 4 vCPUs (Intel Xeon).", "The learned potential PET-OMat, screening and relaxations of candidate slabs, 5 runs (at most 96 atoms): from 74 s (1 face) to 6.4 min (14 faces) on 16 vCPUs (AMD EPYC), summing to 13 min.", "r²SCAN+U relaxation in a fixed cell, 4 runs (spin-polarised): from 18 s (9 atoms, 108 k-points, 5 steps) to 2.3 min (54 atoms, 6 k-points, cell with vacuum, 14 steps) on 16 vCPUs (AMD EPYC), summing to 3.9 min.", "r²SCAN+U single point, 20 runs (spin-polarised): from 17 s (18 atoms, 60 k-points) to 14 min (90 atoms, 44 k-points, cell with vacuum) on 16 vCPUs, summing to 69 min.", "r²SCAN+U single point, 4 runs (9 atoms, spin-polarised): from 22 s (108 k-points) to 25 s (84 k-points) on 4 vCPUs (Intel Xeon), summing to 96 s.", "r²SCAN+U single point with band energies (9 atoms, 48 k-points, bands at 1 k-point, spin-polarised): 9 s on 4 vCPUs (AMD EPYC).", "HSE06 single point with band energies (9 atoms, 48 k-points, bands at 2 k-points, spin-polarised): 36 s on 16 vCPUs (Intel Xeon).", "Together these used 23 vCPU-hours.", "These runs were for 7 cuts of its faces together."]}}